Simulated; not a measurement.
{"formula": "Rb3Sb", "space_group": "P6_3/mmc", "property": "electronic permittivity and Born charges", "method": {"name": "HSE06 perturbation theory, with the ions held, on the structure from r²SCAN+rVV10", "program": "dft", "known_error": "In our tests of HSE06 on 19 crystals without moments, the electronic permittivity was typically 2% from the measured one, and at worst 35% too low."}, "notes": ["The indices and the reflectance, at normal incidence, hold well below the gap and above the vibrations, and the polarisability is by Clausius and Mossotti's relation. A single permittivity is a mean over directions, and the single index and the reflectance follow from the mean electronic permittivity. The principal indices are listed lowest first, and the birefringence is their spread.", "Tensors have x along a and y in the plane of a and b, and a Born tensor is that of the atom at its site's listed position, with a row for each direction of the field. An element's sites are numbered in the structure's order.", "The structure's stability wasn't tested in HSE06.", "The values leave out spin–orbit coupling."], "caution": "Some of these results are doubtful; see the notes after them.", "structure": {"cell": {"a": 6.306, "c": 11.124}, "sites": [["Rb", "2b", 0, 0, 0.25], ["Rb", "4f", "1/3", "2/3", 0.5837], ["Sb", "2c", "1/3", "2/3", 0.25]], "relaxed_in": "r²SCAN+rVV10", "starting_structure": "a calculated one from the Materials Project"}, "values": {"electronic_permittivity": 5.99, "refractive_index": 2.45, "principal_refractive_indices": [2.399, 2.399, 2.545], "birefringence": 0.147, "reflectance_below_the_gap": 0.176, "electronic_polarisability_Å3_per_formula_unit": 28.6, "electronic_permittivity_tensor": [[5.75, 0, 0], [0, 5.75, 0], [0, 0, 6.48]], "born_charges_e": [{"site": "Rb1", "mean": 0.9, "tensor": [[0.96, 0, 0], [0, 0.96, 0], [0, 0, 0.79]]}, {"site": "Rb2", "mean": 0.89, "tensor": [[0.83, 0, 0], [0, 0.83, 0], [0, 0, 1.01]]}, {"site": "Sb", "mean": -2.69, "tensor": [[-2.63, 0, 0], [0, -2.63, 0], [0, 0, -2.82]]}]}, "ground_state": {"method": "r²SCAN+rVV10", "program": "dft", "energy_above_hull_meV_per_atom": 0, "magnetic_order": "none"}, "notes_on_the_results": {"notes": ["Where the gap without exact exchange is narrow or closed, as it is here, HSE06's electronic permittivity can be far off.", "The remaining notes are on the crystal's structure and ground state.", "In r²SCAN+rVV10, a gap as narrow as this crystal's is often half the real one, or less."]}, "run_times": {"this_property": ["HSE06 single point (8 atoms, 32 k-points): 18 s on 16 vCPUs (AMD EPYC).", "HSE06 DFPT permittivity and Born charges with their ground state (8 atoms, 32 k-points, 600-point non-uniform k-mesh for the field's response in a reduced basis, 2×2×2 k-mesh for the exact exchange in that response): 15 min on 32 vCPUs (AMD EPYC).", "Together these used 8.1 vCPU-hours."]}}